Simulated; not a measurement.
{"formula": "C16H12ClNOS", "space_group": "P-1", "property": "band gap", "method": {"name": "HSE06, without phonons or spin–orbit coupling, but for the values that name the coupling", "program": "dft", "known_error": ""}, "notes": ["Coordinates of k are in the reciprocal axes of the conventional cell."], "values": {"band_gap_eV": 3.8, "gap_type": "direct", "valence_top_at": "zone-boundary point k = (0.5, 0, 0)", "conduction_bottom_at": "zone-boundary point k = (0.5, 0, 0)", "least_direct_gap_eV": 3.8, "band_gap_with_spin_orbit_eV": 3.8}, "structure": {"cell": {"a": 8.363, "b": 8.32, "c": 9.99, "alpha": 102.09, "beta": 95.08, "gamma": 90.2}, "sites": [["C", "2i", 0.0471, 0.1875, 0.4317], ["C", "2i", 0.0434, 0.6439, 0.3152], ["C", "2i", 0.1012, 0.2728, 0.677], ["C", "2i", 0.0969, 0.7299, 0.5614], ["C", "2i", 0.146, 0.1889, 0.5513], ["C", "2i", 0.142, 0.6445, 0.4354], ["C", "2i", 0.2019, 0.9866, 0.9154], ["C", "2i", 0.193, 0.1313, 0.0132], ["C", "2i", 0.2129, 0.5666, 0.1194], ["C", "2i", 0.2935, 0.8587, 0.947], ["C", "2i", 0.2794, 0.1493, 0.1409], ["C", "2i", 0.3669, 0.6372, 0.1932], ["C", "2i", 0.3777, 0.8706, 0.076], ["C", "2i", 0.3696, 0.0192, 0.1706], ["C", "2i", 0.4232, 0.6182, 0.319], ["C", "2i", 0.4664, 0.7252, 0.1104], ["H", "2i", 0.0212, 0.4804, 0.8826], ["H", "2i", 0.0822, 0.1219, 0.3336], ["H", "2i", 0.1377, 0.9743, 0.8146], ["H", "2i", 0.1209, 0.2318, -0.0094], ["H", "2i", 0.177, 0.2755, 0.7713], ["H", "2i", 0.1761, 0.7296, 0.6532], ["H", "2i", 0.2575, 0.1229, 0.5466], ["H", "2i", 0.3011, 0.7448, 0.8719], ["H", "2i", 0.2765, 0.2622, 0.2179], ["H", "2i", 0.4194, 0.2352, 0.8305], ["H", "2i", 0.4915, 0.6418, 0.0152], ["H", "2i", 0.4544, 0.3423, 0.6421], ["O", "2i", 0.207, 0.5146, 0.9932], ["N", "2i", 0.0791, 0.5561, 0.1852], ["S", "2i", 0.3206, 0.5309, 0.4328], ["Cl", "2i", 0.4776, 0.0479, 0.332]], "relaxed_in": "r²SCAN+rVV10", "starting_structure": "a measured one from the Crystallography Open Database"}, "ground_state": {"method": "r²SCAN+rVV10", "program": "dft", "energy_above_hull_meV_per_atom": 241, "band_gap_eV": 2.95, "magnetic_order": "none"}, "notes_on_the_results": {"notes": ["The conduction bands are as low at a point near k = (0.47, −0.28, 0.06), to within 0.01 eV.", "Spin–orbit coupling doesn't change the gap in r²SCAN on this structure, and so is taken not to change HSE06's.", "The remaining notes are on the crystal's structure and ground state.", "Its volume ends 7% smaller than in the measured structure from which it began. The calculation leaves out thermal and zero-point expansion."]}, "run_times": {"this_property": ["HSE06 single point with band energies (64 atoms, 18 k-points, bands at 7 k-points): 93 s on 32 vCPUs (Intel Xeon).", "r²SCAN single point, 2 runs (64 atoms): 13 s (18 k-points) and 13 s (72 k-points) on 16 vCPUs.", "r²SCAN single point with band energies, 2 runs (64 atoms, 18 k-points): 18 s (bands at 96 k-points) and 21 s (bands at 33 k-points) on 16 vCPUs.", "r²SCAN+SOC single point with band energies (64 atoms, 18 k-points, with a search for the band edges over many further k-points): 18 s on 16 vCPUs (AMD EPYC).", "Together these used 72 vCPU-minutes.", "Of these, the runs added for a study of the band edges with spin–orbit coupling (methods run: r²SCAN, r²SCAN+SOC) used 22 vCPU-minutes.", "A calculation may also rest on runs that weren't added for it."]}}